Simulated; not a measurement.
{"formula": "CaScPuO6", "space_group": "P-31c", "property": "magnetic ground state among collinear orders", "method": {"name": "r²SCAN", "program": "dft", "known_error": "On compounds of Ce, Yb and the actinides in our tests, it told rightly whether a magnet has a net moment or is an antiferromagnet in 29 of 41, and gave moments to 30 of 43 that have no magnetic order."}, "notes": ["The moments are spins alone, and a site's is that within a sphere whose radius is about 0.4 of its atom's shortest bond.", "The values with spin–orbit coupling rest on a further run, with no atom moved and the spins started along c. All the others leave it out. A small change in an actinide's spin doesn't show that the coupling matters little.", "A partly filled 5f shell has several states in r²SCAN, and a calculation can end in one that is up to 0.1 eV per atom above the lowest, with another gap and another ranking of the magnetic orders.", "The moments on plutonium are the spins alone, without the orbital moment, which opposes the spin and is usually as large or larger. The real moments on plutonium, and their order, may be quite different, or they may vanish.", "r²SCAN puts the filled 5f levels of plutonium too high and the empty ones too low, so the real gap may be much wider than r²SCAN's, as it was by 1.5 to 2 eV in our tests of three dioxides.", "With spin–orbit coupling a gap in r²SCAN is usually too narrow, so it needn't be nearer the real one than the gap without."], "caution": "Some of these results are doubtful; see the notes after them.", "values": {"magnetic_order": "ferromagnetic", "kind_of_order_is_decided_in_this_method": false, "net_moment_μB_per_formula_unit": 1.0, "magnetisation_T": 0.093, "site_moments_μB": {"Pu": 1.15, "O": -0.06}, "with_spin_orbit": {"sizes_of_spin_moments_μB": {"Pu": 1.05}, "net_spin_moment_μB_per_formula_unit": 0.95}, "without_it_on_the_same_k_points": {"sizes_of_spin_moments_μB": {"Pu": 1.15}, "net_spin_moment_μB_per_formula_unit": 1.0}, "list_of_orders": [{"order": "parallel spins", "energy_meV_per_magnetic_atom": 0}, {"order": "spins opposed in none of the Pu–Pu pairs at 5.48 Å and half at 5.78 Å", "energy_meV_per_magnetic_atom": 0.2}, {"order": "spins opposed in none of the Pu–Pu pairs at 5.48 Å and all at 5.78 Å", "energy_meV_per_magnetic_atom": 0.3}, {"order": "spins opposed in 2/3 of the Pu–Pu pairs at 5.48 Å and 1/3 at 5.78 Å", "energy_meV_per_magnetic_atom": 0.3}]}, "structure": {"cell": {"a": 5.476, "c": 9.688}, "sites": [["Ca", "2b", 0, 0, 0], ["Sc", "2c", "1/3", "2/3", 0.25], ["Pu", "2d", "2/3", "1/3", 0.25], ["O", "12i", 0.0153, 0.3689, 0.6401]], "relaxed_in": "r²SCAN", "starting_structure": "a calculated one from the Alexandria database"}, "ground_state": {"method": "r²SCAN", "program": "dft", "energy_above_hull_meV_per_atom": 44}, "notes_on_the_results": {"notes": ["By their coarse meshes of k-points, the list's energies can be several meV off.", "The lowest orders that were compared lie within 1 meV per magnetic atom of each other, so in this method the crystal would order only below about 10 K, if at all, unless other pairs of spins couple more strongly.", "The magnetic order is undecided, since the lowest states are too close to rank with confidence. One of them has opposed spins and no net moment, and the values are for another.", "This is the lowest state found from seven collinear starts. The list's distances and energies, per Pu, are from rougher runs with fewer k-points, on the structure relaxed from parallel spins. The gap depends on the order: in r²SCAN and on the same k-points, another state, with opposed spins and no net moment, has a gap that is 0.09 eV wider. The list leaves out further states, from +0.4 up."]}}